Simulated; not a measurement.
{"formula": "AgGa5", "space_group": "P4/mmm", "property": "Bader charges", "method": {"name": "r²SCAN, with Bader's analysis of the density", "program": "our DFT code", "known_error": "In our tests on over 100 crystals, our DFT code's and VASP's mean charges of an element differed by 0.01 e in the median, and by about 0.3 e at most, in perchlorates, where our DFT code's match a calculation with all the electrons."}, "notes": ["Sites are numbered by element in the order of the structure's list, and are given only where an element's atoms differ by 0.05 e or more.", "A Bader charge is not an oxidation state: in a salt it's usually smaller, and in an alloy it also counts how the atoms share the space.", "Our own script averages the atoms' charges, and gives any maximum of the density on a bond between two like atoms of a non-metal or metalloid to those atoms.", "Electrons between the atoms, as in an electride, count as an atom's unless the density has a maximum there."], "values": {"mean_charges_e": {"Ag": -0.14, "Ga": 0.03}, "charges_of_unlike_sites_e": {"Ga1": 0.01, "Ga2": 0.01, "Ga3": 0.06}, "mean_basin_volumes_Å3": {"Ag": 18.3, "Ga": 17.3}}, "structure": {"cell": {"a": 2.965, "c": 11.931}, "sites": [["Ag", "1a", 0, 0, 0], ["Ga", "1d", 0.5, 0.5, 0.5], ["Ga", "2g", 0, 0, 0.332], ["Ga", "2h", 0.5, 0.5, 0.166]], "relaxed_in": "r²SCAN", "starting_structure": "a calculated one from the Alexandria database"}, "ground_state": {"method": "r²SCAN", "program": "our DFT code", "energy_above_hull_meV_per_atom": 125, "magnetic_order": "none"}, "run_times": {"this_property": ["Our DFT code, r²SCAN single point with Bader charges (6 atoms, 864 k-points): 16 s on 4 vCPUs (AMD EPYC)."]}}